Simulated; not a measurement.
{"series": "Cr in the voids of amorphous diborides", "what_changes": "the metal", "about": "These values are gathered from the members' own records, and the series may have further members that aren't given here. A pair of members is compared in the methods that have both. The methods disagree on it if two put it in opposite orders, each by more than any stated margin, and it's otherwise too close to tell if one is within that margin. Signs are counted likewise. A percentage is null where the mean size is within the margin. Agreement between methods doesn't show that they're right.", "quantities": [{"quantity": "the mean solution energy of an extra atom that was put into a void, against its element, in eV", "methods_and_checks": ["Plane-wave PAW DFT, on paths that a learned potential proposed, in cells of 100 to 120 atoms that learned potentials quenched. The other methods are single points on them, and PBEsol's and RPBE's are scaled to their own volumes. This missed its check. It rests on three loose measurements of Cu's activation energy, with a mark of 25% on average. The last probably includes the energy of solution, and our mean top over the element is 58% under it. We found no value that we could use for amorphous Ta–N, Ta–Si–N, Ti–Si–N, W–N or a carbide. In 32 scored cases in metallic glasses the same barrier was on average 53% off, and too low in all. So these single hops' barriers and rates shouldn't be taken for those of long-range diffusion. No solution energy was checked. Sites differ, so in nitrides and carbides a case's mean solution energy has a standard error of about 0.24 eV (34% of its typical size), and its mean barrier one of 0.23 eV (18%). In other hosts those are 0.16 eV (26%) and 0.18 eV (16%)."], "members": [{"member": "amorphous TiB₂"}, {"member": "amorphous ZrB₂"}, {"member": "amorphous TaB₂"}]}, {"quantity": "the mean barrier of the lowest single hop that was found from where it came to rest, in eV", "methods_and_checks": ["Plane-wave PAW DFT, on paths that a learned potential proposed, in cells of 100 to 120 atoms that learned potentials quenched. The other methods are single points on them, and PBEsol's and RPBE's are scaled to their own volumes. This missed its check. It rests on three loose measurements of Cu's activation energy, with a mark of 25% on average. The last probably includes the energy of solution, and our mean top over the element is 58% under it. We found no value that we could use for amorphous Ta–N, Ta–Si–N, Ti–Si–N, W–N or a carbide. In 32 scored cases in metallic glasses the same barrier was on average 53% off, and too low in all. So these single hops' barriers and rates shouldn't be taken for those of long-range diffusion. No solution energy was checked. Sites differ, so in nitrides and carbides a case's mean solution energy has a standard error of about 0.24 eV (34% of its typical size), and its mean barrier one of 0.23 eV (18%). In other hosts those are 0.16 eV (26%) and 0.18 eV (16%)."], "members": [{"member": "amorphous TiB₂"}, {"member": "amorphous ZrB₂"}, {"member": "amorphous TaB₂"}]}, {"quantity": "the mean energy at that hop's top, against the guest's element, in eV", "methods_and_checks": ["Plane-wave PAW DFT, on paths that a learned potential proposed, in cells of 100 to 120 atoms that learned potentials quenched. The other methods are single points on them, and PBEsol's and RPBE's are scaled to their own volumes. This missed its check. It rests on three loose measurements of Cu's activation energy, with a mark of 25% on average. The last probably includes the energy of solution, and our mean top over the element is 58% under it. We found no value that we could use for amorphous Ta–N, Ta–Si–N, Ti–Si–N, W–N or a carbide. In 32 scored cases in metallic glasses the same barrier was on average 53% off, and too low in all. So these single hops' barriers and rates shouldn't be taken for those of long-range diffusion. No solution energy was checked. Sites differ, so in nitrides and carbides a case's mean solution energy has a standard error of about 0.24 eV (34% of its typical size), and its mean barrier one of 0.23 eV (18%). In other hosts those are 0.16 eV (26%) and 0.18 eV (16%)."], "members": [{"member": "amorphous TiB₂"}, {"member": "amorphous ZrB₂"}, {"member": "amorphous TaB₂"}]}]}